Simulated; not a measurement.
{"property": "the formation energy and dipole of a step, from a vicinal face", "crystal": "fcc Ag", "terrace": "(110)", "step": "the step along [1-10]", "vicinal_face": "(7 7 -1)", "PBEsol_sizes_ang": {"terraces' width": 14.19, "step's period": 2.87, "step's height": 1.43}, "series": ["The step along [1-10] on Ag(110), by the terraces' width", "The step along [1-10] between (110) terraces, on the (7 7 -1) faces of fcc crystals, by the crystal"], "method": "Plane-wave PAW DFT in VASP 6.6.1, in r²SCAN+rVV10, PBEsol, RPBE and LDA, with the dataset Ag (made for PBE), a cutoff of 400 eV and 0.3 eV of first-order Methfessel–Paxton smearing, from which the energies are extrapolated to none. In rVV10, b is 11.95. PBEsol relaxed the atoms, keeping their symmetry, until no force passed 0.009 eV/Å, with rough real-space projectors and 17 k-points in the whole zone. Each method's energy is a single point on that structure, stretched to the method's own bulk lattice, on 96 k-points in PBEsol and as dense a mesh in the others. Each slab's energy includes a small correction for the truncation of its Ewald sum. The runs have no spin. There is no spin–orbit, zero-point or thermal term. No reconstruction was tried, though some real faces and edges have one.", "definitions": "A vicinal face is a regular staircase of terraces and steps, each one layer high. The step's energy is the face's energy less that of its terraces, for each period or length of step, so it includes the steps' interaction at this spacing. The terraces' part is read from a straight line through the energies of relaxed flat slabs of 6 to 18 layers, whose single points have 924 k-points, at as many Ag atoms for the area projected on the terrace. That fit, and the mean that gives the terrace's work function, weight the thicker slabs more. The dipole is the fall in the work function from the flat terrace's, times the face's area for each period of step and the vacuum's permittivity, and is positive with its positive end outward. Each slab was cut from the bulk crystal with a centre of inversion, so that its two faces are alike, and no atom is held. Lengths are in Å, and atoms are listed from the outermost in. Neighbours are those within 3.44 Å as cut. An atom's move and the mean change in its distances to them are from the slab as cut. Its d centre is the mean energy of its filled d states, relative to the Fermi level.", "known_errors": "This method missed our check against 13 measured step energies, some of which are free energies at high temperature. r²SCAN+rVV10's median error was 17% (PBEsol 11%, LDA 14%, RPBE 41%), within our mark of 20%, but only 61% of clearly different pairs came in the right order, where we asked for 80%. Its eight values on Cu, Ag, Pt and Pb were all within 20%, and two on TiN(100) within 31%. On Nb(110) it was five times the measured value, whose surface probably held oxygen. Its dipoles were 28% under the measured one on Cu(111), and 76% under on Pt(111). In PBEsol tests, steps' energies on Cu(111), Cu(100), Ru(0001), Mo(110) and Ir(111) stayed within ±1.5% in slabs 16 to 24 Å thick. Al's were up to 17% higher at 18 Å than at 24 Å with a denser k-mesh and wider smearing, and their dipoles were up to 3.5 times as large, or of the other sign. From 24 to 36 Å, four of Al's then stayed within ±3%, though their dipoles still moved by 10 to 28%. One on Ir(110) varied by ±9% from 18 to 30 Å, one on Pb(100) by ±10% from 18 to 24 Å, and one on Pb(111) by ±13% from 18 to 36 Å. On wide terraces of Cu and Ag, a k-mesh 1.7 times as dense each way moved them by 1 to 3%. Relaxing in each method moved those on Cu, Ru, Mo and TiN(100) by at most 0.5%. None of 13 steps found a lower structure when shaken in a cell twice as long.", "step_energy_meV_per_period": {"r²SCAN+rVV10": 2, "PBEsol": -16, "RPBE": -27, "LDA": -19}, "step_energy_meV_per_ang": {"r²SCAN+rVV10": 0.8, "PBEsol": -5.6, "RPBE": -9.2, "LDA": -6.6}, "agreement": "Its sign is too close to tell in at least one method, which is within 10 meV of zero.", "changes_in_PBEsol's_energy_per_period_in_numerical_checks": {"a slab about 13 Å thick in place of 18": "+16 meV", "a k-mesh about 1.25 times as coarse each way": "+16 meV", "the two flat slabs of the nearest thicknesses in place of the line through all": "+2 meV"}, "vicinal_face's_surface_energy_J_per_m2": {"r²SCAN+rVV10": 1.324, "PBEsol": 1.168, "RPBE": 0.649, "LDA": 1.353}, "vicinal_face's_work_function_eV": {"r²SCAN+rVV10": 4.19, "PBEsol": 4.28, "RPBE": 3.96, "LDA": 4.58}, "step_dipole_debye_per_period": {"r²SCAN+rVV10": 0.002, "PBEsol": 0.001, "RPBE": -0.01, "LDA": 0.005}, "change_in_PBEsol's_dipole_on_the_thinner_slab": "+0.023 debye", "in_PBEsol": {"missing_neighbours_per_period_beyond_the_terraces'": 0.0, "estimate_from_the_terrace's_energy_and_square_roots_of_neighbour_counts_meV_per_period": -17, "fall_in_the_step's_energy_by_relaxation_meV_per_period": 11, "slab": {"face": "(7 7 -1)", "atoms": {"Ag": 44}, "thickness_in_the_terrace's_layers": 12.6, "cell_ang": [[2.868, 0.0, 0.0], [1.434, 14.266, 0.0], [0.0, 0.0, 29.5]], "upper_face's_atoms_that_lack_neighbours": ["Ag at 2.87 1.17 23.38; 7 neighbours; moved by +0.00 +0.02 -0.14; bonds -1.7%; d centre -4.09 eV", "Ag at 1.43 11.39 22.99; 7 neighbours; moved by +0.00 +0.01 -0.11; bonds -1.7%; d centre -4.06 eV", "Ag at 1.43 7.33 22.60; 7 neighbours; moved by +0.00 -0.02 -0.09; bonds -1.7%; d centre -4.04 eV", "Ag at 1.43 3.33 22.29; 9 neighbours; moved by +0.00 +0.01 +0.00; bonds -0.6%; d centre -4.15 eV", "Ag at 2.87 13.54 21.90; 11 neighbours; moved by +0.00 -0.01 +0.02; bonds -0.4%; d centre -4.36 eV", "Ag at 2.87 9.49 21.51; 11 neighbours; moved by +0.00 -0.02 +0.04; bonds -0.3%; d centre -4.33 eV", "Ag at 2.87 5.45 21.12; 11 neighbours; moved by +0.00 -0.03 +0.05; bonds -0.4%; d centre -4.33 eV"]}}, "terrace's_surface_energy_J_per_m2": {"r²SCAN+rVV10": 1.33, "PBEsol": 1.18, "RPBE": 0.662, "LDA": 1.367}, "terrace's_work_function_eV": {"r²SCAN+rVV10": 4.19, "PBEsol": 4.28, "RPBE": 3.95, "LDA": 4.58}, "bulk_lattices_ang": {"r²SCAN+rVV10": {"a": 4.089}, "PBEsol": {"a": 4.055}, "RPBE": {"a": 4.209}, "LDA": {"a": 4.002}}, "doubts": ["Some of these results are doubtful; see the notes after them."], "notes_on_the_results": {"doubts": ["A numerical check moves PBEsol's -16 meV by 16 meV, so the values may be off by about as much.", "The thinner slab moves PBEsol's dipole of 0.001 debye by 0.023, so the dipoles are only rough.", "The energy is negative in PBEsol, RPBE and LDA, by which the unreconstructed terrace may be unstable against forming steps."]}, "run_times": ["r²SCAN+rVV10 fit of a bulk lattice, in VASP (1 atoms): 97 s on 16 vCPUs (Intel Xeon).", "PBEsol fit of a bulk lattice, in VASP (1 atoms): 34 s on 16 vCPUs (AMD EPYC).", "RPBE fit of a bulk lattice, in VASP (1 atoms): 71 s on 16 vCPUs (AMD EPYC).", "LDA fit of a bulk lattice, in VASP (1 atoms): 37 s on 16 vCPUs (AMD EPYC).", "PBEsol relaxation of a slab, in VASP, 2 runs (32 to 44 atoms): 294 to 971 s each on 32 vCPUs (AMD EPYC).", "r²SCAN+rVV10 single point of a slab, in VASP (44 atoms): 2,639 s on 32 vCPUs (AMD EPYC).", "PBEsol relaxation of a slab, in VASP, 13 runs (6 to 18 atoms): 205 to 1,721 s each on 16 vCPUs (AMD EPYC, Intel Xeon).", "r²SCAN+rVV10 single point of a slab, in VASP, 13 runs (6 to 18 atoms): 406 to 2,889 s each on 16 vCPUs (AMD EPYC, Intel Xeon).", "PBEsol single point of a slab, in VASP, 3 runs (32 to 44 atoms): 526 to 3,063 s each on 32 vCPUs (AMD EPYC, Intel Xeon).", "PBEsol single point of a slab, in VASP, 13 runs (6 to 18 atoms): 158 to 1,310 s each on 16 vCPUs (AMD EPYC, Intel Xeon).", "RPBE single point of a slab, in VASP (44 atoms): 921 s on 32 vCPUs (AMD EPYC).", "RPBE single point of a slab, in VASP, 13 runs (6 to 18 atoms): 161 to 1,633 s each on 16 vCPUs (AMD EPYC).", "LDA single point of a slab, in VASP (44 atoms): 1,001 s on 32 vCPUs (AMD EPYC).", "LDA single point of a slab, in VASP, 13 runs (6 to 18 atoms): 158 to 1,942 s each on 16 vCPUs (AMD EPYC, Intel Xeon)."]}